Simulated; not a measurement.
{"formula": "Rb2NaTl3I6", "space_group": "C2/m", "property": "orbital make-up of the electronic states", "method": {"name": "r²SCAN+rVV10, with Löwdin's projections of the states", "program": "our DFT code", "known_error": "In our tests on 61 crystals, our DFT code and VASP agreed within 0.05 eV on a centre and 1 point on a share nine times in ten, but another choice of orbitals often changes a share by 10 to 60% of itself, and typically moves a centre by 0.1 eV, or by 0.3 for an early metal's d and 0.7 for a metal's p."}, "notes": ["Our DFT code projects the states on free atoms' orbitals, made orthogonal by Löwdin's method, and our own script averages over energy, so counts and shares are approximate.", "A shell's centre is the mean energy of the middle 80% of its filled states, over all its element's atoms, and its marks are the means around their 10% and 90% points. Its count includes its share of the bonds, so a formally empty shell has one too.", "Energies are from the valence-band top, and states are counted down to −17 eV. A shell may have gaps between its marks, so its centre is a mean and needn't be a level. Weight in a distant band can pull a mark far out, and the centre too.", "The shares of the highest filled and the lowest empty state are means over any states that are degenerate with them. Those within 0.3 eV can differ, since a flatter band nearby can outweigh that state.", "The rest of the states lies in shells that aren't named, such as most elements' outer s, or in no orbital, as between the atoms. Most metals' empty p shells aren't projected on, so their neighbours' counts and shares take in part of that weight.", "These states are calculated without spin–orbit coupling, which would split I 5p, Rb 4p and Tl 6p.", "The remaining notes are on the crystal's structure and ground state.", "Without spin–orbit coupling, the gap in r²SCAN+rVV10 of a halide of Tl or Pb is typically about 10% too narrow.", "With spin–orbit coupling a gap in r²SCAN+rVV10 is usually too narrow, so it needn't be nearer the real one than the gap without."], "structure": {"cell": {"a": 8.606, "b": 14.754, "c": 8.551, "beta": 109.41}, "sites": [["Rb", "4g", 0, 0.3367, 0], ["Na", "2a", 0, 0, 0], ["Tl", "2d", 0, 0.5, 0.5], ["Tl", "4h", 0, 0.1748, 0.5], ["I", "4i", 0.2234, 0, 0.7404], ["I", "8j", 0.233, 0.1541, 0.2418]], "relaxed_in": "r²SCAN+rVV10", "starting_structure": "a calculated one from the Alexandria database"}, "values": {"filled_shells": {"Rb 4p": {"electrons_per_atom": 6.0, "centre_eV": -9.95, "lower_mark_eV": -10.2, "upper_mark_eV": -9.9}, "Tl 6s": {"electrons_per_atom": 2.0, "centre_eV": -3.8, "lower_mark_eV": -4.5, "upper_mark_eV": -0.3}, "Tl 6p": {"electrons_per_atom": 0.9, "centre_eV": null, "lower_mark_eV": null, "upper_mark_eV": -1.1}, "I 5p": {"electrons_per_atom": 5.5, "centre_eV": -1.19, "lower_mark_eV": -2.3, "upper_mark_eV": -0.4}}, "shares_within_0.3_eV_of_the_valence_band_top_percent": {"I 5p": 77, "Tl 6s": 21, "the rest": 2}, "shares_within_0.3_eV_of_the_conduction_band_bottom_percent": {"Tl 6p": 70, "I 5p": 4, "the rest": 26}, "shares_of_the_highest_filled_state_percent": {"I 5p": 78, "Tl 6s": 21, "the rest": 1}, "shares_of_the_lowest_empty_state_percent": {"Tl 6p": 66, "I 5p": 1, "the rest": 34}}, "ground_state": {"method": "r²SCAN+rVV10", "program": "our DFT code", "energy_above_hull_meV_per_atom": 27, "magnetic_order": "none"}, "notes_on_the_results": {"notes": ["Part of Tl 6p lies far down, among the s bands, which pull its lower mark down to −11.5 eV, and can pull its centre too, which comes out at −2.98 eV, so neither is given as a value.", "The highest energy at which Rb 4p holds most of the states is −9.80 eV, and the next band begins 5.20 eV above that."]}, "run_times": {"this_property": ["Our DFT code, r²SCAN+rVV10 single point with density of states (12 atoms, 48 k-points, 448-point k-mesh for the density of states): 63 s on 16 vCPUs (Intel Xeon)."]}}